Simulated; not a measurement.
{"formula": "Li2Mg3H8", "space_group": "Cmce", "property": "effective masses", "method": {"name": "r²SCAN without spin–orbit coupling or phonons, as the bare bands' conductivity masses, averaged over each edge's carriers at 300 K", "program": "The DFT code and BoltzTraP2 26.3.1", "known_error": "In our tests against HSE06 with spin–orbit coupling, r²SCAN's mean masses were 8% off for the electrons of 12 semiconductors and 13% off for the holes of nine, which were mostly too light."}, "notes": ["A carrier's mass is the harmonic mean over directions.", "The distance to the next band is the least at one k-point, among the states within 0.1 eV of the edge.", "Coordinates of k are in the reciprocal axes of the conventional cell.", "The remaining notes are on the crystal's structure and ground state.", "The gap in r²SCAN is typically 20 to 30% too narrow, by our tests."], "values": {"electron_mass_mₑ": 0.55, "electron_masses_by_direction_mₑ": {"along a": 0.4, "along c": 0.43, "along b": 1.6}, "electron_density_of_states_mass_mₑ": 0.66, "effective_density_of_conduction_states_at_300_K_per_cm3": 1.3e+19, "conduction_bottom_at": "zone-boundary point k = (0, 1, 0)", "distance_to_the_next_conduction_band_eV": 0.6, "hole_mass_mₑ": 1.6, "hole_masses_by_direction_mₑ": {"along b": 1.1, "along c": 1.8, "along a": 2.6}, "hole_density_of_states_mass_mₑ": 2.1, "effective_density_of_valence_states_at_300_K_per_cm3": 7.8e+19, "valence_top_at": "zone-boundary point k = (0, 1, 0)", "distance_to_the_next_valence_band_eV": 0.07}, "structure": {"cell": {"a": 5.934, "b": 11.318, "c": 8.172}, "sites": [["Li", "8f", 0, 0.1192, 0.391], ["Mg", "4a", 0, 0, 0], ["Mg", "8e", 0.25, 0.3546, 0.25], ["H", "8f", 0, 0.0176, 0.7601], ["H", "8f", 0, 0.2506, 0.2549], ["H", "16g", 0.2407, 0.1158, 0.9812]], "relaxed_in": "r²SCAN", "starting_structure": "a calculated one from the Alexandria database"}, "ground_state": {"method": "r²SCAN", "program": "dft", "energy_above_hull_meV_per_atom": 36, "magnetic_order": "none"}, "run_times": {"this_property": ["r²SCAN single point with band energies, 6 runs (26 atoms, 45 k-points): from 4 s (bands at 48 k-points) to 36 s (bands at 320 k-points) on 16 vCPUs, summing to 79 s.", "BoltzTraP2, band interpolation and Boltzmann transport (26 atoms, 6 bands, 561 irreducible k-points): 25 s on 4 vCPUs (AMD EPYC).", "Together these used 23 vCPU-minutes."]}}